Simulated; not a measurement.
{"subject": "Segregation of F to the coincidence interface of Mo(110) with two sheets of graphene", "series": ["Guests at the coincidence interface of Mo(110) with two sheets of graphene, in which the guest changes", "F at the interfaces of Mo (bcc), in which the other material or the faces that meet changes"], "method": "Plane-wave PAW r²SCAN+rVV10, at a cutoff of 570 eV, with no spin–orbit coupling, zero-point energy or entropy. The periodic cell has 184 sites and one guest for every 1.12 nm² of the interface, 10.4 Å from its images. Its size is fixed, and its second interface, whose atoms are held, is 13.3 Å away across the Mo. The learned potential PET-MAD proposed forms at the interface from 152 starts. r²SCAN+rVV10 relaxed 6 of those forms, mostly the likeliest to be lowest. The perfect crystal, in a cell of 128 sites, was searched likewise. The starts had the guest both on sites and in holes, and an atom that it replaces goes to the perfect crystal. A guest beside a vacancy wasn't tried, and a large one may lie lower there. Nor was it tried on the sites of the C or inside that, where it may lie lower. Relaxations ran to 0.015 eV/Å, looser than the program's default, on 4 k-points with a Gaussian smearing of 0.25 eV. Each energy is a single point on 28 k-points, at a smearing of 0.15 eV, with a search for lower electronic states, extrapolated to no smearing. In those the program solves a few k-points and interpolates to the rest, which isn't its default, and the search's trials take a coarser mesh. The other cells' meshes are about as dense. The other methods are such single points on r²SCAN+rVV10's lowest structures, scaled to their own volume of Mo: rev-vdW-DF2 (510 eV, lengths × 1.0015) and RPBE+D4 (510 eV, lengths × 0.9959). Neighbours are an element's atoms up to 1.25 times as far as its nearest. A segregation energy is a form's energy less that of the guest's lowest form in the perfect crystal, so a negative one means that the interface binds it. Whether the guest would dissolve or precipitate isn't tested.", "known_errors": "In our tests on 6 cases at interfaces, twice the area moved the lowest segregation energy by 0.04 eV on average (8% of the mean size, and at most 0.11 eV), and the change in the work of separation by 0.07 eV on average (8% of the mean size, and at most 0.18 eV). Harder searches on other potentials found a form over 0.05 eV lower, in the bulk or at the interface, in none of 20 random cases, and on the faces in 4 of 20. None of those tests had a compound wire or SiO2. ", "lab_check": "Too few measurements could be compared to pass or fail our segregation energies at interfaces. Against the only one, a loosely measured enthalpy at Al's interface with Al₂O₃, r²SCAN bound the guest too weakly, by 57% of the measured size.", "clean_interface": {"method": "r²SCAN+rVV10", "surface_cells_of_wire_and_partner": [16, 22], "angle_between_their_shortest_lattice_vectors_deg": 6.2, "wire_strain_percent": 0, "partner_principal_strains_percent": [-0.1, -2.6], "wire_thickness_A": 13.3, "partner_thickness_A": 5.9, "wire_atoms_in_a_full_layer": 16, "wire_atoms_added_at_the_interface": 0, "wires_outer_layers": [{"atoms": 16, "spacing_from_the_partners_first_layer_A": 2.43}], "pairs_across_the_interface": {"Mo-C": {"shortest_A": 2.25, "within_2.76_A": {"pairs_per_nm2": 33.1, "mean_A": 2.51}}}, "work_of_separation_J_m2": 0.99, "work_of_parting_one_layer_within_the_wire_J_m2": 6.68, "found_by": "learned potentials' searches over translations and the number of the wire's atoms, with the lowest forms relaxed in r²SCAN+rVV10. The orientation and termination were chosen, and the interface was kept sharp."}, "doubts": ["Some of these results are doubtful; see the notes after them."], "in_the_perfect_crystal": [{"form": "in place of Mo", "r²SCAN+rVV10": {"site_without_the_guest": {"neighbours": "14 Mo at a mean 2.90 Å", "Voronoi_volume_A3": 15.5}, "guest_off_that_site_A": 1.06, "guest_to_neighbours_A": {"Mo": [2.17, 2.32, 2.32, 2.32, 2.32]}, "guest_Voronoi_volume_A3": 14.6, "largest_move_of_the_host_A": 0.09, "guest_Bader_charge_e": -0.79}}, {"form": "interstitial", "r²SCAN+rVV10": {"nearest_site_of_the_clean_cell_A": 1.75, "guest_to_neighbours_A": {"Mo": [2.03, 2.03, 2.03, 2.03]}, "guest_Voronoi_volume_A3": 10.9, "largest_move_of_the_host_A": 0.27, "guest_Bader_charge_e": -0.82, "above_the_lowest_eV": 0.29}}], "at_the_interface": [{"form": "interstitial, 0.2 Å from the plane", "such_places_per_nm2": 0.89, "r²SCAN+rVV10": {"nearest_site_of_the_clean_cell_A": 1.86, "guest_to_neighbours_A": {"Mo": [2.05, 2.1, 2.13], "C": [2.24, 2.48, 2.51, 2.53]}, "guest_Voronoi_volume_A3": 11.7, "largest_move_of_the_host_A": 0.35, "guest_Bader_charge_e": -0.76, "segregation_energy_eV": -3.97}}, {"form": "interstitial, 0.2 Å from the plane", "such_places_per_nm2": 0.89, "r²SCAN+rVV10": {"nearest_site_of_the_clean_cell_A": 1.87, "guest_to_neighbours_A": {"Mo": [2.07, 2.1, 2.11], "C": [2.25, 2.45, 2.49, 2.65, 2.81]}, "guest_Voronoi_volume_A3": 11.7, "largest_move_of_the_host_A": 0.57, "guest_Bader_charge_e": -0.76, "segregation_energy_eV": -3.84}}, {"form": "interstitial, 0.2 Å from the plane", "such_places_per_nm2": 0.89, "r²SCAN+rVV10": {"nearest_site_of_the_clean_cell_A": 1.82, "guest_to_neighbours_A": {"Mo": [2.03, 2.08, 2.15], "C": [2.23, 2.43, 2.49, 2.58, 2.77]}, "guest_Voronoi_volume_A3": 11.6, "largest_move_of_the_host_A": 0.28, "guest_Bader_charge_e": -0.76, "segregation_energy_eV": -3.82}}, {"form": "interstitial, 0.2 Å from the plane", "such_places_per_nm2": 0.89, "r²SCAN+rVV10": {"nearest_site_of_the_clean_cell_A": 1.8, "guest_to_neighbours_A": {"Mo": [2.02, 2.11, 2.12], "C": [2.24, 2.41, 2.5, 2.59]}, "guest_Voronoi_volume_A3": 11.6, "largest_move_of_the_host_A": 0.4, "guest_Bader_charge_e": -0.76, "segregation_energy_eV": -3.82}}, {"form": "in place of Mo, 0.6 Å from the plane", "such_places_per_nm2": 0.89, "r²SCAN+rVV10": {"site_without_the_guest": {"neighbours": "10 Mo at a mean 2.86 Å and 9 C at a mean 3.31 Å", "Voronoi_volume_A3": 16.4}, "guest_off_that_site_A": 1.35, "guest_to_neighbours_A": {"Mo": [2.06, 2.17], "C": [2.45, 2.52, 2.8, 2.8, 2.96, 2.97]}, "guest_Voronoi_volume_A3": 15.7, "largest_move_of_the_host_A": 0.16, "guest_Bader_charge_e": -0.76, "segregation_energy_eV": -3.57}}], "lowest_form": {"segregation_energy_eV": {"r²SCAN+rVV10": -3.97, "rev-vdW-DF2": -3.62, "RPBE+D4": -4.2}, "agreement": "The methods agree on the sign. In r²SCAN+rVV10, rev-vdW-DF2 and RPBE+D4 the interface binds the guest. They span 0.58 eV, or 14% of the largest."}, "cohesion": {"method": "The cell is parted between its two materials by 13 Å of vacuum, with a dipole correction, and relaxed. The change in the work of separation is the guest's energy on the faces less that in its lowest form at the interface (Rice and Wang's measure), so a positive one strengthens it and a negative one embrittles it. This is ideal brittle parting, with no plasticity, and it matters only as far as the guest gathers there. r²SCAN+rVV10 relaxed 8 of the potential's forms on the faces. The two materials stay joined at the cell's second interface.", "lab_check": "This sort missed its lab check, of the sign of a guest's effect on adhesion. With the guest in the lowest form that counted on either face, r²SCAN (in some cases r²SCAN+rVV10) had the right sign in 12 of 13 cases where it lowers a measured adhesion, and in 6 of 11 where it raises one (3 of 11 before we found values on oxides' faces unsound, and stopped counting them). With the guest kept on the wire's face those were 9 of 13 and 9 of 11. Most of the measurements are loose, and a bare face can be far more reactive than a real one.", "doubts": ["Some of these results are doubtful; see the notes after them."], "with_the_guest_on_the_face_of_the_wire": {"form": "added, 1.5 Å beyond the outermost plane of the face of Mo", "r²SCAN+rVV10": {"guest_to_neighbours_A": {"Mo": [2.13, 2.27, 2.3]}, "largest_move_of_the_host_A": 0.23, "guest_Bader_charge_e": -0.75, "change_in_work_function_eV": 0.01, "segregation_energy_eV": -5.39}, "change_in_work_of_separation_eV_per_guest": {"r²SCAN+rVV10": -1.42, "rev-vdW-DF2": -1.41, "RPBE+D4": -1.43}, "at_this_coverage": {"r²SCAN+rVV10": {"J_m2": -0.2, "percent_of_the_clean_work": -20.6}}, "agreement": "The methods agree on the sign. In r²SCAN+rVV10, rev-vdW-DF2 and RPBE+D4 it lowers the work of separation of the interface. They span 0.02 eV, or 1% of the largest."}, "with_the_guest_on_the_face_of_the_other_material": {"form": "added, 1.9 Å beyond the outermost plane of the face of C", "r²SCAN+rVV10": {"guest_to_neighbours_A": {"C": [1.51]}, "largest_move_of_the_host_A": 0.41, "guest_Bader_charge_e": -0.61, "change_in_work_function_eV": 1.21, "segregation_energy_eV": -2.2}, "change_in_work_of_separation_eV_per_guest": {"r²SCAN+rVV10": 1.78, "rev-vdW-DF2": 1.5, "RPBE+D4": 1.42}, "at_this_coverage": {"r²SCAN+rVV10": {"J_m2": 0.26, "percent_of_the_clean_work": 25.8}}, "agreement": "The methods agree on the sign. In r²SCAN+rVV10, rev-vdW-DF2 and RPBE+D4 it raises the work of this parting, which isn't the easiest. They span 0.36 eV, or 20% of the largest."}, "notes_on_the_results": {"doubts": ["In RPBE+D4, on the faces, the program questioned a state or an energy (dispersion_reference_change)."]}}, "structure": {"about": "The lowest form at the interface, relaxed in r²SCAN+rVV10, in Å, from the guest outwards. The interface is normal to z.", "cell": [[1.815, 10.267, 0.0], [-9.982, 5.133, 0.0], [1.536, -0.864, 19.158]], "atoms": "F 0.00 0.00 0.00; Mo -1.35 1.03 -1.14; Mo -0.32 -1.76 -1.10; Mo 1.59 1.00 -1.01; C -0.02 -0.01 2.24; C 0.38 1.33 2.07; C 0.96 -1.02 2.08; C -1.41 -0.32 2.08; C 1.72 1.60 1.65; C 2.31 -0.72 1.71; C -1.78 -1.63 1.75; C -0.60 2.32 1.90; C -2.37 0.68 1.82; C 0.56 -2.35 1.92; Mo 2.46 -1.65 -1.00; C 2.69 0.61 1.51; Mo 0.60 -0.35 -3.18; C -0.81 -2.64 1.76; C -1.97 2.02 1.82; Mo -3.04 -1.62 -1.04; Mo 0.62 3.51 -0.97; C 2.11 2.93 1.34; Mo -2.13 -0.31 -3.20; C -3.11 -1.93 1.31; Mo -0.34 2.24 -3.17; C -0.20 3.61 1.53; C 3.27 -1.71 1.41; C -3.71 0.39 1.41; C 1.51 -3.34 1.63; Mo -3.92 0.95 -1.05; Mo -2.13 3.54 -0.99; C 4.06 0.91 1.19; C 1.15 3.95 1.39; Mo 0.57 -4.21 -1.00; C -1.20 -3.95 1.44; C -4.11 -0.94 1.21; C 2.88 -3.05 1.41; Mo 4.20 0.95 -1.08; C -2.92 3.01 1.46; Mo -1.21 -2.92 -3.22; Mo 1.51 -2.91 -3.20; Mo 2.38 2.23 -3.22; Mo 3.30 -0.35 -3.22; Mo -2.17 -4.15 -1.02; C 3.49 3.26 1.20; Mo 3.34 3.48 -1.07; C -3.52 -3.27 1.12; C -1.15 4.63 1.34; C 1.11 -4.66 1.39; Mo -3.08 2.27 -3.24; C -0.39 -0.09 5.02; C 4.67 -1.42 1.23; C -4.71 1.38 1.28; C 1.01 0.20 5.01; C 4.47 2.25 1.05; C -0.25 -4.97 1.38; C -1.38 0.91 4.91; C -2.53 4.33 1.32; C 5.07 -0.09 1.10; C -0.79 -1.43 4.95; C -4.31 2.72 1.30; C 1.41 1.53 4.91; C 2.00 -0.81 4.90; Mo 3.30 -4.15 -1.04; C -0.98 2.24 4.91; C 0.21 -2.43 5.03; C 0.41 2.53 4.98; C 1.60 -2.13 4.94; C -2.18 -1.74 4.88; Mo -1.23 0.96 -5.42; C -2.76 0.60 4.90; Mo -0.32 -1.61 -5.43; Mo 1.49 0.96 -5.43; C 3.87 -4.05 1.21; C -3.17 -0.75 4.75; C -5.51 -1.26 1.13; Mo -4.85 -0.31 -3.23; C 2.80 1.84 4.79; Mo -3.94 -2.88 -3.23; Mo -1.24 4.79 -3.18; C 3.38 -0.49 4.85; Mo 1.49 4.80 -3.17; Mo 4.21 -2.89 -3.21; C -1.96 3.25 4.71; C 3.78 0.85 4.67; Mo -5.76 -1.57 -1.10; Mo -4.85 3.53 -1.06; Mo 2.39 -1.61 -5.42; C 2.07 -5.67 1.15; C -0.74 5.98 1.28; C -2.58 -3.08 4.71; C -0.19 -3.77 4.92; C -3.73 1.61 4.75; C 2.58 -3.15 4.75; C 0.81 3.87 4.88; C -4.51 -1.05 4.39; Mo -3.05 -1.61 -5.43; C -3.32 2.95 4.68; Mo 5.12 2.24 -3.26; C 3.20 3.18 4.64; C -3.51 5.34 1.14; Mo 0.58 3.52 -5.42; C 5.88 2.54 1.05; C 3.47 -5.39 1.10; C -1.59 -4.06 4.84; C 4.35 -1.50 4.73; C -1.56 4.57 4.60; C 2.21 4.17 4.81; C -3.93 -3.37 4.34; C 3.94 -2.84 4.72; Mo 2.39 -5.46 -3.23; C 5.12 1.15 4.30; Mo -3.96 0.96 -5.44; C 2.18 -4.47 4.66; Mo -2.13 3.52 -5.43; C 0.80 -4.76 4.84; C -0.18 4.87 4.80; C -4.90 -2.37 4.18; Mo 0.59 -4.18 -5.43; Mo -3.06 6.13 -1.09; Mo 4.21 0.96 -5.44; Mo -3.95 4.81 -3.24; Mo -2.13 -4.18 -5.43; Mo 3.30 3.53 -5.43; Mo -0.60 -1.22 7.19; C 5.51 2.47 4.14; C -4.28 3.96 4.56; Mo 1.21 1.39 7.17; Mo -1.48 1.34 7.16; C -3.10 6.67 1.13; C -2.52 5.57 4.32; Mo 2.09 -1.16 7.16; Mo 3.31 -4.17 -5.44; C 3.14 -5.47 4.36; Mo 0.59 -0.33 -7.65; C 4.90 -3.86 4.63; C -3.89 5.27 4.29; Mo -3.34 -1.17 7.10; Mo -2.14 -0.32 -7.64; Mo -0.32 2.24 -7.64; Mo -5.77 -1.61 -5.44; Mo 0.30 -3.78 7.17; Mo -4.87 3.53 -5.45; C 4.51 -5.17 4.36; Mo 0.30 3.95 7.16; Mo 3.94 1.35 7.08; Mo -1.23 -2.89 -7.64; Mo 1.49 -2.90 -7.65; Mo 2.40 2.24 -7.65; Mo 3.30 -0.33 -7.66; Mo -4.22 1.37 7.08; Mo -2.45 -3.74 7.12; Mo -2.43 3.92 7.08; C 2.73 -6.79 4.30; Mo -3.06 2.25 -7.65; Mo 3.02 -3.73 7.09; Mo 4.83 -1.18 7.07; Mo 3.05 3.92 7.10; Mo -3.04 6.09 -5.44; Mo -4.87 -0.33 -7.65; Mo -3.95 -2.90 -7.65; Mo -1.23 4.80 -7.65; Mo 1.49 4.81 -7.65; Mo 4.21 -2.89 -7.66; Mo 0.30 0.09 9.34; Mo 5.11 2.24 -7.66; Mo -2.44 0.09 9.30; Mo -0.60 2.66 9.32; Mo 2.40 -5.46 -7.66; Mo 1.22 -2.47 9.33; Mo -1.53 -2.49 9.31; Mo 3.05 0.10 9.29; Mo -3.96 4.81 -7.66; Mo 2.14 2.67 9.29; Mo -3.33 2.67 9.25; Mo -3.32 6.52 7.16; Mo 3.94 -6.32 7.15; Mo 3.94 -2.48 9.26; Mo -4.24 -2.49 9.28; Mo -0.61 -5.04 9.30; Mo -1.51 5.21 9.29; Mo 2.11 -5.03 9.29; Mo 4.84 2.67 9.27; Mo 5.76 0.10 9.26; Mo 4.82 -5.04 9.26"}, "notes_on_the_results": {"doubts": ["In RPBE+D4, at the interface, the program questioned a state or an energy (dispersion_reference_change)."]}, "run_times": ["r²SCAN+rVV10 stresses of the perfect crystal, for its lattice, in the DFT code (1 atoms): 11 s on 16 vCPUs (AMD EPYC).", "relaxations with the learned potential PET-MAD, which propose the guest's sites, 4 runs (128 to 184 atoms): 71 to 930 s each on 16 vCPUs (AMD EPYC).", "r²SCAN+rVV10 relaxation, 13 runs (128 to 185 atoms): 320 to 1,866 s each on 8 vCPUs (AMD EPYC, Intel Xeon).", "r²SCAN+rVV10 relaxation, in which at least one calculation stopped for want of memory: 1,119 s on 8 vCPUs (Intel Xeon).", "r²SCAN+rVV10 relaxation (129 atoms): 389 s on 16 vCPUs (Intel Xeon).", "r²SCAN+rVV10 single point, with a search for lower electronic states, in the DFT code, 9 runs (128 to 185 atoms): 431 to 1,458 s each on 16 vCPUs (AMD EPYC, Intel Xeon).", "rev-vdW-DF2 stresses of the perfect crystal, for its lattice, in the DFT code (1 atoms): 12 s on 16 vCPUs (AMD EPYC).", "rev-vdW-DF2 single point, with a search for lower electronic states, in the DFT code, 2 runs (128 atoms): 153 to 188 s each on 16 vCPUs (AMD EPYC).", "RPBE+D4 stresses of the perfect crystal, for its lattice, in the DFT code (1 atoms): 9 s on 16 vCPUs (AMD EPYC).", "RPBE+D4 single point, with a search for lower electronic states, in the DFT code, 2 runs (128 atoms): 394 to 416 s each on 16 vCPUs (AMD EPYC, Intel Xeon).", "rev-vdW-DF2 single point, with a search for lower electronic states, in the DFT code, 5 runs (184 to 185 atoms): 26 to 68 s each on one H100.", "RPBE+D4 single point, with a search for lower electronic states, in the DFT code, 5 runs (184 to 185 atoms): 23 to 36 s each on one H100.", "r²SCAN+rVV10 relaxation, 15 runs (184 to 185 atoms): 24 to 84 s each on one H100.", "r²SCAN+rVV10 single point, with a search for lower electronic states, in the DFT code, 4 runs (184 to 185 atoms): 64 to 79 s each on one H100."]}